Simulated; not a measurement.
{"formula": "Be2GeSiP4", "space_group": "I-4", "property": "electronic permittivity and Born charges", "method": {"name": "HSE06 perturbation theory, with the ions held, on the structure from r²SCAN", "program": "dft", "known_error": "In our tests of HSE06 on 19 crystals without moments, the electronic permittivity was typically 2% from the measured one, and at worst 35% too low."}, "notes": ["The indices and the reflectance, at normal incidence, hold well below the gap and above the vibrations, and the polarisability is by Clausius and Mossotti's relation. A single permittivity is a mean over directions, and the single index and the reflectance follow from the mean electronic permittivity. The principal indices are listed lowest first, and the birefringence is their spread.", "Tensors have x along a and y in the plane of a and b, and a Born tensor is that of the atom at its site's listed position, with a row for each direction of the field. An element's sites are numbered in the structure's order.", "The structure's stability wasn't tested in HSE06."], "caution": "Some of these results are doubtful; see the notes after them.", "structure": {"cell": {"a": 5.151, "c": 10.295}, "sites": [["Be", "2a", 0, 0, 0], ["Be", "2c", 0, 0.5, 0.25], ["Ge", "2b", 0, 0, 0.5], ["Si", "2d", 0, 0.5, 0.75], ["P", "8g", 0.2306, 0.2437, 0.1274]], "relaxed_in": "r²SCAN", "starting_structure": "a calculated one from the Open Quantum Materials Database"}, "values": {"electronic_permittivity": 8.74, "refractive_index": 2.96, "principal_refractive_indices": [2.954, 2.954, 2.96], "birefringence": 0.007, "reflectance_below_the_gap": 0.244, "electronic_polarisability_Å3_per_formula_unit": 23.5, "electronic_permittivity_tensor": [[8.72, 0, 0], [0, 8.72, 0], [0, 0, 8.76]], "born_charges_e": [{"site": "Be1", "mean": 1.03, "tensor": [[0.99, 0.18, 0], [-0.18, 0.99, 0], [0, 0, 1.11]]}, {"site": "Be2", "mean": 1.06, "tensor": [[1.12, -0.22, 0], [0.22, 1.12, 0], [0, 0, 0.94]]}, {"site": "Ge", "mean": 2.0, "tensor": [[1.94, -0.19, 0], [0.19, 1.94, 0], [0, 0, 2.12]]}, {"site": "Si", "mean": 1.96, "tensor": [[1.9, 0.39, 0], [-0.39, 1.9, 0], [0, 0, 2.09]]}, {"site": "P", "mean": -1.51, "tensor": [[-1.39, 0.03, -0.05], [0.11, -1.58, -0.09], [-0.15, -0.23, -1.57]]}]}, "ground_state": {"method": "r²SCAN", "program": "dft", "energy_above_hull_meV_per_atom": 0, "magnetic_order": "none"}, "notes_on_the_results": {"notes": ["The field's k-mesh was a little too coarse. So the response is corrected by two thirds of the change that r²SCAN shows from that mesh to a converged one, since HSE06's electronic permittivity changed by about that share in our tests. Uncorrected, its mean is 8.62.", "Where the gap without exact exchange is narrow or closed, as it is here, HSE06's electronic permittivity can be far off.", "The remaining notes are on the crystal's structure and ground state.", "At its size, the gap in r²SCAN is typically 20 to 40% too narrow, by our tests, and can be under half the real one."]}, "run_times": {"this_property": ["HSE06 single point (8 atoms, 32 k-points): 9 s on 16 vCPUs (AMD EPYC).", "HSE06 DFPT permittivity and Born charges with their ground state, 2 runs (8 atoms): 2.3 min (32 k-points) and 6.4 min (128 k-points) on 16 vCPUs (AMD EPYC).", "r²SCAN DFPT permittivity and Born charges with their ground state, 2 runs (8 atoms, 128 k-points): 17 s and 58 s (128-point k-mesh for the field's response in a reduced basis) on 16 vCPUs (AMD EPYC).", "Together these used 2.7 vCPU-hours."]}}